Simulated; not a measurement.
{"material": "amorphous As₃₆Se₆₄", "family": "infrared chalcogenide glasses", "design": {"base": "Se", "second": "As", "second_percent": 36, "third": null, "third_percent": 0, "fourth": null, "fourth_percent": 0}, "nominal_atomic_percent": {"As": 36.0, "Se": 64.0}, "method": "One cell of this glass, which learned potentials quenched from the melt and DFT then relaxed. One cell's values scatter about the glass's. The melts were cooled under a load, which was chosen to bring six trial glasses near their measured densities. So fast a quench leaves more disorder than a real glass has, and the composition may really crystallise or unmix. VASP then calculated the cells in r²SCAN+rVV10 at one k-point, without spin. A cell counts as relaxed if no force is over 0.15 eV/Å. A learned potential proposes how the ions follow a strain or a field, and directions in which it slides are pinned. That can leave one cell's modulus a fifth too high. The moduli are Voigt's averages, an upper bound. Neighbours are counted within 0.4 Å of the sum of their covalent radii but not across four-membered rings, and their means are over the atoms. The mean bond length averages each kind of bond's median. The formation energy is from the elements' crystals and molecules, whose runs had their own cutoff and k-meshes, with no correction. The electrons' responses are plain r²SCAN's. The spectrum is of independent electrons on a finer mesh, with the empty bands raised by HSE06's shift. Tauc's line is fitted where α is 100,000 to 400,000 per cm. The index is at 1550 nm, from that spectrum alone. The index leaves out the defects' absorption, below the Tauc gap or under 0.25 eV in r²SCAN. A nearly gapless cell's index can be a fifth from the others'.", "check_against_measurements": {"summary": "Against measurements on chalcogenide films and glasses, this method's mean error, and its root-mean-square error in a change, were: density 3% low and 4% (32 cases, and 1 with no value); Young's modulus 14% low and 20% (32 cases); index 7% high and 11% (18 cases); dielectric constant κ 4% high and 24% (8 cases, and 2 with no value); Tauc gap 22% low and 29% (27 cases). Over amorphous materials of all sorts, they were 1% high and 2% for 50 bond lengths, and 1% high and 13% for 53 coordination numbers. Between like materials the Tauc gap did no better than predicting no change. There were too few cases to judge dielectric constant κ. No formation energy or thermal conductivity was compared.", "properties": {"density": {"bar": "met", "least_change_taken_as_resolved": "10%"}, "Young's modulus": {"bar": "missed, with an error in a change of 20%, against a bar of 13% and 44% for predicting no change", "least_change_taken_as_resolved": "22%"}, "refractive index": {"bar": "missed, with an error in a change of 11%, against a bar of 3.5% and 22% for predicting no change", "least_change_taken_as_resolved": "13%"}, "mean bond length": {"bar": "missed, with an error in a change of 2.7% among films, against a bar of 2% and 22% for predicting no change", "least_change_taken_as_resolved": "4%"}, "mean coordination number": {"bar": "missed, with an error in a change of 13% (15% among films), against a bar of 10% and 69% for predicting no change", "least_change_taken_as_resolved": "17%"}}, "failed": {"Tauc gap, between like materials": "an error in a change of 29%, against a bar of 9% and 24% for predicting no change"}}, "atoms_in_the_cell": {"As": 36, "Se": 64}, "density_g_per_cm3": 4.49, "youngs_modulus_gpa": 15.755, "mean_coordination": 2.36, "mean_bond_length_angstrom": 2.423, "formation_energy_ev_per_atom": -0.027, "static_dielectric_constant": 10.401, "refractive_index": 2.858, "tauc_gap_ev": 1.522, "bulk_modulus_gpa": 13.752, "shear_modulus_gpa": 6.018, "electronic_dielectric_constant": 7.914, "hse06_gap_between_levels_at_gamma_ev": 1.782, "failures": [], "structure_from_the_learned_potential": {"cubic_cell_side_angstrom": 14.253, "positions_angstrom": {"As": [[11.078, 4.795, 4.192], [7.388, 3.953, 0.753], [12.909, 12.218, 9.341], [7.775, 0.638, 11.405], [4.256, 13.975, 11.099], [8.708, 10.385, 6.082], [0.199, 10.62, 1.302], [11.391, 9.204, 8.237], [1.752, 11.629, 4.321], [4.7, 5.668, 2.265], [5.909, 13.225, 2.812], [5.522, 4.116, 9.348], [3.208, 9.015, 9.075], [11.092, 1.934, 12.346], [7.664, 1.321, 4.41], [3.134, 10.136, 5.864], [8.848, 3.752, 10.25], [3.605, 11.992, 0.123], [2.334, 5.313, 13.376], [1.277, 4.668, 8.078], [0.939, 1.154, 10.009], [12.222, 13.38, 0.342], [7.185, 12.59, 14.138], [0.193, 7.704, 6.951], [5.581, 8.644, 3.998], [4.862, 2.685, 6.177], [8.808, 9.828, 2.255], [7.221, 7.258, 0.126], [0.434, 11.125, 10.736], [1.146, 0.368, 6.624], [13.923, 7.063, 1.058], [1.069, 3.739, 2.067], [12.044, 1.491, 3.066], [8.637, 9.653, 10.516], [5.169, 10.245, 11.35], [11.635, 10.321, 12.491]], "Se": [[11.57, 7.716, 0.624], [0.921, 6.835, 9.087], [5.599, 1.473, 12.146], [11.193, 9.283, 2.414], [7.567, 5.349, 9.019], [2.236, 5.849, 2.318], [2.058, 0.258, 11.954], [7.234, 0.845, 2.072], [10.032, 8.553, 12.129], [13.405, 9.195, 11.353], [5.292, 10.853, 5.043], [13.216, 4.868, 1.815], [8.743, 11.586, 3.93], [10.728, 5.097, 10.84], [6.596, 3.483, 4.742], [11.791, 1.215, 5.439], [7.344, 5.291, 12.991], [9.193, 11.369, 0.415], [10.026, 2.679, 8.41], [4.984, 3.643, 1.053], [0.248, 13.037, 1.149], [9.285, 13.572, 8.353], [12.736, 1.426, 14.04], [11.028, 10.739, 6.367], [0.247, 6.54, 13.037], [3.119, 8.934, 11.498], [7.726, 12.002, 7.689], [7.867, 5.939, 2.092], [12.617, 3.429, 5.55], [0.181, 12.556, 5.937], [14.08, 3.144, 10.893], [5.683, 10.748, 0.369], [4.853, 10.84, 9.039], [8.235, 1.383, 7.654], [12.091, 7.218, 7.051], [1.189, 10.282, 8.626], [9.157, 8.355, 8.528], [10.108, 2.998, 2.878], [14.244, 10.142, 3.677], [2.548, 4.638, 11.023], [6.688, 8.339, 11.17], [11.023, 4.251, 13.021], [4.843, 7.408, 0.592], [10.992, 13.725, 2.396], [8.825, 7.358, 5.274], [6.498, 7.279, 5.755], [0.703, 5.573, 5.898], [4.502, 4.815, 7.28], [4.331, 0.688, 8.872], [2.774, 3.039, 4.964], [13.034, 0.15, 10.326], [7.485, 12.499, 11.735], [2.905, 13.369, 7.806], [1.615, 3.136, 14.039], [9.454, 5.143, 5.927], [3.327, 8.048, 4.638], [3.845, 13.839, 1.654], [13.398, 3.58, 8.658], [5.733, 14.175, 5.028], [10.936, 11.851, 10.675], [9.007, 1.166, 13.419], [2.081, 0.87, 4.467], [4.525, 5.901, 10.596], [2.58, 10.193, 1.372]]}}, "structure_relaxed_by_dft": {"cubic_cell_side_angstrom": 14.206, "positions_angstrom": {"As": [[11.071, 4.786, 4.164], [7.472, 3.997, 0.712], [12.791, 12.075, 9.496], [7.678, 0.735, 11.407], [4.22, 13.875, 11.102], [8.677, 10.392, 6.003], [0.16, 10.561, 1.398], [11.31, 9.442, 8.202], [1.702, 11.544, 4.426], [4.755, 5.599, 2.274], [5.776, 13.239, 2.721], [5.581, 4.174, 9.286], [3.174, 8.934, 9.094], [11.0, 1.867, 12.285], [7.658, 1.27, 4.39], [3.114, 10.02, 5.923], [8.926, 3.72, 10.081], [3.458, 11.905, 0.106], [2.414, 5.27, 13.312], [1.197, 4.731, 7.901], [0.977, 1.187, 9.932], [12.142, 13.233, 0.361], [7.055, 12.54, 14.026], [0.184, 7.858, 6.928], [5.639, 8.678, 3.993], [4.833, 2.686, 6.156], [8.774, 9.714, 2.128], [7.202, 7.319, 0.173], [0.417, 11.003, 10.88], [1.224, 0.375, 6.637], [13.928, 6.997, 1.144], [1.18, 3.59, 1.941], [12.026, 1.407, 3.064], [8.666, 9.619, 10.677], [5.186, 10.232, 11.337], [11.675, 10.084, 12.624]], "Se": [[11.539, 7.557, 0.691], [0.863, 6.868, 9.035], [5.488, 1.472, 12.188], [11.196, 9.322, 2.301], [7.639, 5.411, 8.972], [2.281, 5.717, 2.272], [1.951, 0.105, 11.854], [7.192, 0.844, 2.038], [10.027, 8.355, 12.186], [13.24, 9.059, 11.158], [5.216, 10.85, 5.054], [13.271, 4.759, 1.804], [8.532, 11.469, 3.776], [10.833, 4.991, 10.77], [6.673, 3.465, 4.84], [11.78, 1.217, 5.44], [7.399, 5.397, 12.941], [9.057, 11.274, 0.265], [10.017, 2.647, 8.172], [5.044, 3.63, 0.989], [0.218, 12.978, 1.206], [9.023, 13.452, 8.448], [12.664, 1.309, 13.957], [10.922, 11.004, 6.337], [0.364, 6.598, 13.049], [3.137, 8.889, 11.525], [7.514, 12.012, 7.507], [7.841, 5.928, 2.122], [12.678, 3.401, 5.455], [0.135, 12.554, 6.004], [14.026, 3.175, 10.775], [5.564, 10.679, 0.292], [4.885, 10.698, 8.992], [8.164, 1.361, 7.607], [12.02, 7.455, 7.028], [1.172, 10.31, 8.712], [9.109, 8.499, 8.545], [10.14, 2.99, 2.815], [14.146, 10.055, 3.775], [2.56, 4.702, 10.928], [6.714, 8.298, 11.227], [10.954, 4.186, 12.978], [4.818, 7.408, 0.638], [10.92, 13.597, 2.421], [8.929, 7.391, 5.37], [6.578, 7.331, 5.767], [0.567, 5.734, 5.787], [4.499, 4.832, 7.239], [4.35, 0.619, 8.864], [2.771, 3.017, 4.894], [12.979, 0.213, 10.016], [7.392, 12.539, 11.597], [2.946, 13.252, 7.77], [1.643, 3.063, 13.834], [9.513, 5.153, 5.966], [3.408, 7.974, 4.649], [3.747, 13.854, 1.487], [13.314, 3.603, 8.532], [5.676, 14.144, 4.968], [10.963, 11.894, 11.075], [8.99, 1.066, 13.429], [2.114, 0.822, 4.445], [4.561, 5.949, 10.528], [2.538, 10.185, 1.543]]}}, "run_times": ["melt and quench on a learned NEP in LAMMPS, and an anneal on PET-MAD-S 1.6, 6 runs (100 atoms): 827 to 885 s each on 4 vCPUs (AMD EPYC, Intel Xeon).", "r²SCAN+rVV10 relaxation in VASP, 6 runs (100 atoms): 486 to 1,568 s each on 16 vCPUs (AMD EPYC).", "r²SCAN response to a field in VASP, 4 runs (100 atoms): 965 to 2,061 s each on 16 vCPUs (AMD EPYC).", "r²SCAN+rVV10 force constants in VASP, 4 runs (100 atoms): 371 to 847 s each on 16 vCPUs (AMD EPYC, Intel Xeon).", "r²SCAN+rVV10 elastic constants in VASP, 6 runs (100 atoms): 605 to 753 s each on 16 vCPUs (AMD EPYC, Intel Xeon).", "HSE06 levels in VASP, 4 runs (100 atoms): 133 to 297 s each on 16 vCPUs (AMD EPYC).", "r²SCAN optical spectrum in VASP, 4 runs (100 atoms): 310 to 749 s each on 16 vCPUs (AMD EPYC, Intel Xeon)."]}